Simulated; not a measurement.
{"formula": "TiNbS4", "space_group": "P2/m", "property": "one free layer's structure and bands, and the energy to peel it off the crystal", "method": {"name": "r²SCAN+rVV10", "program": "dft", "known_error": "In our tests its exfoliation energies lay within the wide scatter of measurements for three crystals and 35% under the one measurement for a fourth, and of gapless layers only graphene has been compared, whose work function it put 0.3 eV too low."}, "notes": ["The layer's values leave out spin–orbit coupling.", "The shortest contact between the crystal's layers is S–S.", "The layer was relaxed with about 14 Å of vacuum between its images, keeping its symmetry, and wasn't tested for distortions or unstable vibrations. Its cell is converged to about 0.3% by its stress, with any steps made between relaxations in fixed cells.", "The space group and the ground state are the bulk crystal's, as are the sizes of the errors in the later notes, though their warnings about the method hold for the layer too."], "caution": "Some of these results are doubtful; see the notes after them.", "values": {"exfoliation_energy_meV_per_Å2": 20.2, "exfoliation_energy_meV_per_atom": 67, "exfoliation_energy_from_a_better_stacking_meV_per_Å2": 22.8, "layer_band_gap_eV": 0.0, "layer_states_at_fermi_level_per_eV_per_atom": 0.38, "layer_work_function_eV": 5.6, "layer_magnetic_order": "none", "layer_thickness_between_outermost_nuclei_Å": 2.98, "layer_strain_when_freed_percent": 0.0, "layer_spacing_in_the_crystal_Å": 6.0, "shortest_contact_between_layers_Å": 3.6}, "structure": {"free_layer": {"layer_group_in_its_standard_setting": "p2/m11", "cell": {"a": 3.383, "b": 5.878, "gamma": 90.0}, "columns": ["element", "x", "y", "height_Å"], "atoms": [["Ti", 0.0, 0.0, 0.0], ["Nb", 0.5, 0.5, 0.0], ["S", 0.0, 0.3281, -1.49], ["S", 0.5, 0.8372, -1.455], ["S", 0.5, 0.1628, 1.455], ["S", 0.0, 0.6719, 1.49]], "relaxed_in": "r²SCAN+rVV10"}, "bulk_crystal": {"cell": {"a": 5.878, "b": 3.383, "c": 6.293, "beta": 107.57}, "sites": [["Ti", "1a", 0, 0, 0], ["Nb", "1e", 0.5, 0.5, 0], ["S", "2m", 0.248, 0, 0.752], ["S", "2n", 0.2415, 0.5, 0.2426]], "relaxed_in": "r²SCAN+rVV10", "starting_structure": "a calculated one from the Alexandria database"}}, "ground_state": {"method": "r²SCAN+rVV10", "program": "dft", "energy_above_hull_meV_per_atom": 33, "magnetic_order": "none"}, "notes_on_the_results": {"notes": ["By an estimate from runs of rigid layers, the crystal would gain 2.6 meV/Å² by sliding its layers to another stacking.", "The remaining notes are on the crystal's structure and ground state.", "Another structure of this formula, one from the Materials Project in space group C2/m, lies 9 meV per atom below the crystal."]}, "run_times": {"this_property": ["r²SCAN+rVV10 single point, 11 runs (6 atoms): from 10 s to 22 s (both of those: 1,760 k-points) on 16 vCPUs (AMD EPYC), summing to 2.8 min.", "r²SCAN+rVV10 single point, 2 runs (6 atoms, 160 k-points, cell with vacuum): 19 to 23 s each on 4 vCPUs (AMD EPYC).", "r²SCAN+rVV10 relaxation in a fixed cell, 3 runs (6 atoms, 160 k-points, cell with vacuum): from 9 s (3 steps) to 11 s (4 steps) on 16 vCPUs (AMD EPYC), summing to 30 s.", "r²SCAN+rVV10 single point with band energies (6 atoms, 160 k-points, bands at 211 k-points, cell with vacuum): 12 s on 16 vCPUs (AMD EPYC).", "Together these used 58 vCPU-minutes."]}}